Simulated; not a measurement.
{"material": "amorphous SiO₂/largely crystalline HfO₂ with an oxide layer of 75% Ti and 25% Ta", "family": "dipole layers between amorphous silica and largely crystalline hafnia", "design": {"dopant": "Ti", "codopant": "Ta", "share": 25}, "added_cations_1e14_per_cm2": {"Ta": 1.81, "Ti": 5.44}, "method": "Learned potentials made this structure. NEP89 quenched the two films, and PET-MAD relaxed them, and then, with every mass set to 25 u, melted the middle of the stack at 5000 K, held it at 3200 K for 4.5 ps, cooled it to 1400 K in 9 ps and then to 100 K, and relaxed it. r²SCAN at 500 eV (PAW, Γ point, dipole correction) then relaxed it for up to 12 steps, towards 0.12 eV/Å. Atoms tagged 0 stayed where the potentials put them, and those tagged 2 moved as one body. The undoped stacks' and crystalline oxides' values were calculated beforehand in the DFT code, with the same PAW files. A threshold shift is the vacuum step of a blank, which is the same stack with a layer of HfO₂, less this stack's.", "check_against_measurements": "This method missed its check: for six elements, differences between mean shifts were 0.32 V off, where 0.25 was allowed and predicting no change gives 0.44. That supports a large change's direction, and not its size. The other quantities are unchecked. Measured with Ti alone, in other stacks: about +0.25 V for 1 nm of its oxide (Maeng et al., Applied Physics Letters 96, 082905, 2010).", "limits": "There is no silicon channel, gate metal or fixed charge, and the layer was put at the interface by hand. The potentials have no explicit long-range electrostatics. PET-MAD's energies favour large dipoles more than r²SCAN's do, so it probably exaggerates differences between layers. The slab's free faces can set its gap. The melt's height is fixed by an assumed volume for each oxide, which the added thickness mostly repeats.", "note": "This is one small glass. Its step scatters from glass to glass by 0.6 to 1.2 V, depending on the layer, so only the mean of many is a prediction. A state's shares are as the DFT code divides it among the atoms, and another division would give other shares.", "zero_of_the_shifts": "The blank only adds HfO₂ to HfO₂, which should shift nothing, yet its vacuum step lies 0.26 ± 0.05 V from that of the stack with no layer, for an unknown cause. So the zero of these shifts is unsure by about that much, and those from the blank were mostly more negative than the measured ones.", "threshold_shift_of_all_cells_V": {"mean": -0.002, "standard_error": 0.066, "cells": 128, "mean_from_the_stack_with_no_layer": 0.263}, "r2SCAN": {"vacuum_step_hafnia_less_silica_eV": -2.744, "slab_gap_eV": 1.674, "highest_filled_state_shares": {"Si": 0.04, "O": 0.96, "Hf": 0.0, "Ti": 0.0, "Ta": 0.0}, "lowest_empty_state_shares": {"Si": 0.0, "O": 0.19, "Hf": 0.04, "Ti": 0.77, "Ta": 0.0}, "threshold_shift_V": 1.783, "largest_force_left_eV_per_angstrom": 0.072, "dopants": {"Ta": {"effective_coordination_number": 5.26, "oxygen_bond_angstrom": 1.941, "share_of_its_oxygens_on_Si": 0.18, "share_of_its_oxygens_on_Hf": 0.73}, "Ti": {"effective_coordination_number": 4.4, "oxygen_bond_angstrom": 1.874, "share_of_its_oxygens_on_Si": 0.29, "share_of_its_oxygens_on_Hf": 0.62}}, "Si_O_Si_bridges": 40, "oxygens_on_one_Si": 17, "O_O_bonds": 0}, "structure_from_the_learned_potentials": {"cell_angstrom": [10.5, 10.5, 29.0], "elements": "Si O Si O O Si Si O Si O O O O Si O Si O O O O Si O Si O O Si Si Si O O O O Si O O Si O O O Si O O O Si O Si O O O O O O O Si Si O O O O O O O Si Si Si O Si O O Si O O Hf Hf Hf Hf Hf O O O Hf Hf O Hf Hf O O O O O O Hf O O O O O O Hf Hf O Hf O O O O O O Hf O O O Hf O Hf O Hf Hf O O O O O Hf O Hf O O O O O Hf Hf O Hf Hf O O O O O O O O Ti O Ta O O Ti O O O O Ti O Ti O Ti O O O O O O O Ta O Ti", "tags": "1111001010010000000001011110000101010010101000101011001100011111111100112221222221112211211212121111121211121212221211212212121212211221211121221111111111111111111111111", "positions_angstrom": [[7.82, 5.123, 8.792], [1.018, 9.203, 12.821], [0.913, 2.586, 13.041], [2.873, 0.439, 11.963], [0.617, 8.298, 5.704], [5.634, 7.336, 8.384], [1.608, 1.305, 15.479], [6.863, 6.361, 8.834], [8.142, 10.335, 14.665], [8.092, 10.269, 7.78], [0.619, 5.64, 5.839], [5.077, 7.885, 9.779], [3.835, 1.949, 5.213], [0.667, 4.243, 6.669], [4.625, 6.351, 7.558], [8.202, 0.136, 6.185], [4.425, 3.103, 7.455], [7.179, 9.641, 5.373], [0.771, 4.534, 8.268], [8.822, 2.155, 8.414], [4.677, 1.736, 8.293], [6.898, 4.804, 12.958], [8.435, 2.931, 7.047], [4.011, 8.678, 12.329], [3.024, 6.156, 11.26], [1.073, 6.163, 14.876], [1.258, 10.455, 11.802], [1.352, 7.004, 6.299], [7.817, 1.752, 6.062], [5.42, 7.312, 5.212], [9.778, 3.491, 6.347], [10.357, 7.784, 9.57], [3.579, 0.453, 5.856], [5.158, 4.124, 11.106], [2.006, 3.444, 6.237], [0.552, 9.147, 14.388], [9.753, 10.49, 5.705], [1.272, 7.04, 7.933], [2.416, 8.61, 9.714], [5.799, 8.831, 5.778], [0.672, 10.204, 10.348], [2.869, 7.014, 5.751], [0.812, 7.735, 15.1], [7.788, 0.97, 8.828], [6.238, 1.427, 8.617], [0.658, 9.84, 6.201], [7.708, 4.47, 10.301], [2.009, 0.063, 5.646], [9.202, 5.797, 8.408], [0.725, 9.852, 7.81], [7.86, 0.474, 10.397], [10.141, 3.345, 13.64], [3.978, 0.544, 7.434], [3.627, 3.347, 6.059], [4.259, 10.242, 12.654], [4.643, 4.067, 15.518], [5.976, 8.555, 7.371], [4.214, 4.76, 5.46], [7.401, 4.099, 7.57], [9.156, 6.305, 18.098], [6.99, 9.279, 15.137], [3.928, 1.853, 9.721], [6.732, 4.008, 11.502], [0.206, 6.141, 8.9], [7.099, 0.854, 11.794], [0.136, 5.172, 15.748], [0.857, 8.997, 9.225], [5.586, 0.211, 11.821], [4.566, 9.791, 5.295], [4.319, 6.324, 5.955], [0.42, 1.25, 12.314], [0.38, 5.568, 10.465], [6.844, 4.466, 22.256], [9.431, 2.713, 23.355], [4.181, 9.715, 23.348], [5.221, 6.108, 19.655], [9.433, 9.713, 23.352], [8.284, 0.966, 23.78], [5.434, 6.214, 21.772], [2.713, 6.215, 21.967], [1.597, 4.466, 22.259], [7.902, 7.902, 18.518], [1.309, 4.53, 20.191], [9.627, 3.532, 15.578], [9.43, 6.212, 23.354], [5.475, 4.469, 23.731], [6.757, 2.739, 18.248], [9.326, 4.491, 19.813], [0.224, 7.968, 23.721], [4.047, 7.756, 19.618], [4.4, 10.392, 14.296], [1.597, 7.966, 22.251], [4.471, 2.232, 13.124], [8.283, 4.466, 23.783], [3.486, 10.061, 18.655], [0.224, 4.461, 23.729], [7.049, 2.459, 11.808], [1.469, 1.017, 20.134], [3.795, 2.768, 11.419], [10.472, 2.827, 19.619], [6.58, 4.414, 20.067], [6.846, 7.961, 22.253], [1.798, 6.106, 18.372], [2.71, 2.718, 21.971], [6.636, 6.222, 18.182], [3.958, 4.585, 20.243], [2.04, 2.168, 14.154], [0.186, 2.708, 21.773], [7.901, 4.594, 18.347], [7.965, 6.212, 21.961], [6.173, 0.904, 19.982], [5.431, 2.724, 21.772], [6.847, 0.966, 22.253], [2.71, 9.716, 21.96], [10.47, 9.74, 19.419], [5.473, 0.967, 23.72], [8.1, 1.194, 17.81], [5.186, 9.48, 19.644], [8.284, 7.959, 23.78], [8.737, 9.718, 18.097], [7.96, 2.718, 21.966], [3.034, 7.97, 23.778], [9.223, 2.998, 17.701], [4.181, 2.717, 23.357], [1.415, 8.013, 20.149], [1.595, 0.966, 22.253], [6.153, 9.075, 17.915], [3.034, 0.964, 23.779], [9.356, 8.033, 19.925], [0.183, 9.717, 21.767], [5.474, 7.966, 23.724], [5.276, 9.404, 16.049], [4.694, 2.001, 15.093], [3.033, 4.469, 23.788], [4.182, 6.216, 23.357], [0.089, 6.323, 19.624], [5.433, 9.712, 21.764], [2.94, 1.499, 16.417], [7.832, 4.597, 16.062], [6.601, 7.943, 20.142], [0.19, 6.211, 21.774], [0.33, 2.072, 15.978], [0.224, 0.961, 23.727], [7.957, 9.713, 21.971], [4.112, 6.073, 16.17], [0.907, 8.564, 17.908], [2.434, 1.153, 18.394], [1.458, 10.251, 15.145], [1.864, 3.472, 11.976], [2.441, 7.887, 18.361], [0.86, 0.434, 17.834], [9.504, 9.491, 14.536], [9.322, 1.146, 19.546], [5.645, 6.363, 15.241], [3.602, 7.826, 10.763], [3.782, 7.89, 16.749], [5.557, 2.681, 19.723], [8.342, 0.999, 15.822], [2.777, 4.407, 18.912], [0.816, 5.915, 13.304], [1.571, 3.006, 18.315], [6.548, 2.688, 14.731], [4.155, 5.343, 17.91], [2.61, 5.821, 15.231], [3.967, 2.461, 18.892], [7.831, 0.376, 13.161], [6.4, 4.559, 14.789], [5.51, 0.762, 16.512], [1.5, 5.385, 11.744]]}, "structure_after_r2SCAN": {"cell_angstrom": [10.5, 10.5, 29.0], "elements": "Si O Si O O Si Si O Si O O O O Si O Si O O O O Si O Si O O Si Si Si O O O O Si O O Si O O O Si O O O Si O Si O O O O O O O Si Si O O O O O O O Si Si Si O Si O O Si O O Hf Hf Hf Hf Hf O O O Hf Hf O Hf Hf O O O O O O Hf O O O O O O Hf Hf O Hf O O O O O O Hf O O O Hf O Hf O Hf Hf O O O O O Hf O Hf O O O O O Hf Hf O Hf Hf O O O O O O O O Ti O Ta O O Ti O O O O Ti O Ti O Ti O O O O O O O Ta O Ti", "tags": "1111001010010000000001011110000101010010101000101011001100011111111100112221222221112211211212121111121211121212221211212212121212211221211121221111111111111111111111111", "positions_angstrom": [[7.884, 5.183, 8.681], [0.823, 9.225, 12.768], [0.852, 2.644, 12.778], [2.751, 0.324, 11.809], [0.617, 8.298, 5.704], [5.634, 7.336, 8.384], [1.54, 1.421, 15.232], [6.863, 6.361, 8.834], [8.077, 10.733, 14.586], [8.092, 10.269, 7.78], [0.619, 5.64, 5.839], [4.987, 7.862, 9.756], [3.835, 1.949, 5.213], [0.667, 4.243, 6.669], [4.625, 6.351, 7.558], [8.202, 0.136, 6.185], [4.425, 3.103, 7.455], [7.179, 9.641, 5.373], [0.771, 4.534, 8.268], [8.822, 2.155, 8.414], [4.677, 1.736, 8.293], [6.999, 5.014, 12.719], [8.435, 2.931, 7.047], [4.023, 8.648, 12.248], [2.99, 5.855, 11.168], [0.904, 6.354, 14.748], [1.154, 10.437, 11.718], [1.352, 7.004, 6.299], [7.817, 1.752, 6.062], [5.42, 7.312, 5.212], [9.778, 3.491, 6.347], [10.198, 7.789, 9.435], [3.579, 0.453, 5.856], [5.392, 4.55, 10.692], [2.006, 3.444, 6.237], [0.423, 9.317, 14.34], [9.753, 10.49, 5.705], [1.272, 7.04, 7.933], [2.259, 8.443, 9.861], [5.799, 8.831, 5.778], [0.544, 10.166, 10.282], [2.869, 7.014, 5.751], [0.456, 7.876, 15.059], [7.788, 0.97, 8.828], [6.238, 1.427, 8.617], [0.658, 9.84, 6.201], [8.001, 4.553, 10.191], [2.009, 0.063, 5.646], [9.2, 5.865, 8.11], [0.725, 9.852, 7.81], [7.862, 0.511, 10.392], [10.105, 3.473, 13.371], [3.978, 0.544, 7.434], [3.627, 3.347, 6.059], [4.172, 10.267, 12.415], [4.543, 4.41, 15.221], [5.976, 8.555, 7.371], [4.214, 4.76, 5.46], [7.401, 4.099, 7.57], [9.226, 6.778, 17.74], [6.962, 9.63, 15.017], [3.954, 2.054, 9.724], [6.856, 4.198, 11.268], [0.131, 6.168, 8.8], [7.006, 1.018, 11.681], [0.099, 5.212, 15.56], [0.763, 8.96, 9.197], [5.525, 0.311, 11.695], [4.566, 9.791, 5.295], [4.319, 6.324, 5.955], [0.332, 1.253, 12.21], [0.174, 5.642, 10.385], [6.946, 4.952, 21.922], [9.534, 3.199, 23.021], [4.283, 10.201, 23.014], [5.314, 6.583, 19.305], [9.536, 10.198, 23.018], [8.387, 1.452, 23.446], [5.537, 6.7, 21.438], [2.816, 6.701, 21.634], [1.7, 4.952, 21.925], [7.973, 8.376, 18.173], [1.438, 4.969, 19.865], [9.516, 3.601, 15.278], [9.533, 6.697, 23.02], [5.577, 4.954, 23.397], [6.716, 3.296, 17.916], [9.452, 4.971, 19.45], [0.327, 8.454, 23.387], [4.132, 8.214, 19.261], [4.316, 10.686, 14.01], [1.7, 8.452, 21.917], [4.262, 2.803, 12.685], [8.386, 4.952, 23.449], [3.573, 10.55, 18.387], [0.326, 4.947, 23.395], [6.92, 2.62, 11.57], [1.561, 1.556, 19.833], [3.774, 3.5, 11.001], [10.549, 3.26, 19.279], [6.715, 4.93, 19.742], [6.949, 8.447, 21.919], [1.859, 6.522, 18.05], [2.813, 3.204, 21.637], [6.705, 6.695, 17.826], [4.142, 4.972, 19.9], [2.004, 2.271, 13.899], [0.288, 3.194, 21.439], [8.0, 5.07, 17.985], [8.067, 6.698, 21.627], [6.352, 1.412, 19.576], [5.534, 3.21, 21.438], [6.95, 1.452, 21.919], [2.813, 10.202, 21.626], [10.53, 10.176, 19.137], [5.576, 1.453, 23.386], [8.01, 1.606, 17.749], [5.258, 9.95, 19.333], [8.387, 8.444, 23.446], [8.815, 10.185, 17.836], [8.062, 3.203, 21.632], [3.136, 8.455, 23.444], [9.224, 3.33, 17.483], [4.284, 3.203, 23.024], [1.497, 8.48, 19.835], [1.697, 1.451, 21.92], [6.228, 9.623, 17.64], [3.136, 1.45, 23.445], [9.416, 8.457, 19.608], [0.285, 10.203, 21.433], [5.577, 8.452, 23.39], [5.196, 9.856, 15.783], [4.488, 2.379, 14.654], [3.136, 4.955, 23.454], [4.285, 6.702, 23.023], [0.155, 6.785, 19.272], [5.536, 10.197, 21.431], [2.853, 1.815, 16.126], [7.798, 4.844, 15.76], [6.681, 8.403, 19.81], [0.292, 6.697, 21.44], [0.198, 2.126, 15.645], [0.327, 1.447, 23.393], [8.059, 10.199, 21.637], [4.088, 6.419, 15.819], [0.938, 8.942, 17.619], [2.508, 1.605, 18.083], [1.517, 10.335, 14.996], [1.679, 3.556, 11.691], [2.501, 8.288, 18.021], [0.919, 0.823, 17.611], [9.484, 9.96, 14.577], [9.376, 1.576, 19.351], [5.591, 6.654, 14.855], [3.55, 7.664, 10.77], [3.808, 8.28, 16.451], [5.593, 3.255, 19.388], [8.168, 1.47, 15.698], [2.866, 4.811, 18.596], [0.657, 6.155, 13.165], [1.619, 3.468, 17.946], [6.37, 2.972, 14.352], [4.225, 5.785, 17.596], [2.496, 6.215, 15.016], [3.996, 2.932, 18.559], [7.766, 0.711, 13.08], [6.361, 4.837, 14.498], [5.319, 1.216, 16.162], [1.273, 5.422, 11.662]]}, "run_times": ["melt and quench of 2 cells with the learned potential PET-MAD, 64 runs (169 atoms): 2,321 to 8,262 s each on 4 vCPUs (AMD EPYC, Intel Xeon).", "r²SCAN relaxation, 128 runs (169 atoms): 108 to 1,834 s each on 16 vCPUs (AMD EPYC, Intel Xeon).", "HSE06 single point, 4 runs (169 atoms): 456 to 996 s each on 16 vCPUs (AMD EPYC, Intel Xeon)."]}